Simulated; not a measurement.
{"formula": "CdIn2O4", "space_group": "Fd-3m", "property": "Bader charges", "method": {"name": "r²SCAN, with Bader's analysis of the density", "program": "our DFT code", "known_error": "In our tests on over 100 crystals, our DFT code's and VASP's mean charges of an element differed by 0.01 e in the median, and by about 0.3 e at most, in perchlorates, where our DFT code's match a calculation with all the electrons."}, "notes": ["A Bader charge is not an oxidation state: in a salt it's usually smaller, and in an alloy it also counts how the atoms share the space.", "Our own script averages the atoms' charges, and gives any maximum of the density on a bond between two like atoms of a non-metal or metalloid to those atoms.", "The remaining notes are on the crystal's structure and ground state.", "The gap of an oxide of Zn, Cd, In or tetravalent Sn in r²SCAN is often half the real one."], "values": {"mean_charges_e": {"Cd": 1.28, "In": 1.93, "O": -1.29}, "mean_basin_volumes_Å3": {"Cd": 17.9, "In": 11.7, "O": 14.0}}, "structure": {"origin_choice": 2, "cell": {"a": 9.201}, "sites": [["Cd", "8a", 0.125, 0.125, 0.125], ["In", "16d", 0.5, 0.5, 0.5], ["O", "32e", 0.2631, 0.2631, 0.2631]], "relaxed_in": "r²SCAN", "starting_structure": "a measured one from the Crystallography Open Database"}, "ground_state": {"method": "r²SCAN", "program": "our DFT code", "energy_above_hull_meV_per_atom": 0, "magnetic_order": "none"}, "run_times": {"this_property": ["Our DFT code, r²SCAN single point with Bader charges (14 atoms, 6×6×6 k-mesh): 10 s on 4 vCPUs (AMD EPYC)."]}}